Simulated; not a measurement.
{"formula": "BiSbTe3", "space_group": "R3m", "property": "point defect", "of": {"defect": "Te on Bi's site"}, "method": {"name": "HSE06 supercell at one k-point, with the atoms held where r²SCAN+rVV10 left them after a search in PBEsol, and corrected for its size", "program": "VASP 6.6.1, with our DFT code for the band gap and the permittivities, and pydefect 0.10.1 for the correction", "known_error": "This sort of defect wasn't checked systematically, but donors' levels deeper than 0.1 eV were 0.3 eV from measured ones on average, and anion vacancies' 0.5 eV."}, "notes": ["The remaining notes are on the crystal's structure and ground state.", "Without spin–orbit coupling, the gap in r²SCAN+rVV10 of a compound of Pb, Bi or Po can be far wider than the real one, as it is in PbTe and Bi₂Te₃.", "With spin–orbit coupling a gap in r²SCAN+rVV10 is usually too narrow, so it needn't be nearer the real one than the gap without."], "caution": "Some of these results are doubtful; see the notes after them.", "values": {"host_band_gap_eV": 0.64, "stable_charges": [1, -1], "transition_levels": [{"charges": "+1/-1", "above_valence_band_eV": 0.34, "below_conduction_band_eV": 0.3}]}, "structure": {"cell": {"a": 4.338, "c": 31.251}, "sites": [["Bi", "3a", 0, 0, 0], ["Sb", "3a", 0, 0, 0.2046], ["Te", "3a", 0, 0, 0.3893], ["Te", "3a", 0, 0, 0.6006], ["Te", "3a", 0, 0, 0.8181]], "relaxed_in": "r²SCAN+rVV10", "starting_structure": "a calculated one from the Materials Project"}, "ground_state": {"method": "r²SCAN+rVV10", "program": "our DFT code", "energy_above_hull_meV_per_atom": 2, "magnetic_order": "none"}, "notes_on_the_results": {"notes": ["Charges from +1 to −1 were calculated, in a supercell of 50 atoms whose images lie 11.5 Å apart. There, at one mean-value k-point, away from Γ, VASP relaxed ten defect structures with PBEsol, and then, with r²SCAN+rVV10, the best at each charge that the defect held. A relaxation stops, often at its first step in the second functional, once it is predicted to gain under 4 meV more in the first or 8 meV in the second, and that gain is counted. One that runs out of steps may have up to 50 meV left. The size correction (after Kumagai and Oba) uses a static permittivity of 23 to 150 by axis, from our DFT code's perturbation theory with r²SCAN. That functional gives this crystal a direct gap of only 0.51 eV, so the permittivity is a rough one, from a coarse k-mesh that avoids the points of high symmetry.", "VASP then ran HSE06 on two of the defect's structures and on the perfect cell, with the atoms held. Those are the states that were stable in r²SCAN or might become so, and the hybrid hasn't tested any other charge. The valence-band top is the perfect cell's highest level, moved by r²SCAN's step from its k-point to the true top, and the gap of 0.6 eV is HSE06's by our DFT code. Spin–orbit coupling is left out, and may narrow that gap by up to about 1 eV.", "As the Fermi level rises through the gap, the defect's charge goes from +1 to −1. (+1/−1) lies 0.34 eV above the valence-band top and 0.30 eV below the conduction-band bottom. It takes more than one electron at once (negative U), and there the charge 0 lies 0.30 eV higher by a hydrogen-like estimate.", "Counting from the valence-band top, the study from r²SCAN+rVV10's energies, in the same gap, has (+1/−1) at 0.38 eV.", "At a charge of +1, it has 6 Te at 2.97 to 3.16 Å, where Bi had 6 Te at 3.05 to 3.25 Å. At a charge of −1, it has 3 Te at 2.89 to 2.94 Å, where Bi had 6 Te at 3.05 to 3.25 Å (of which 3 Te are now 4.27 to 4.35 Å away), and lies 1.5 Å off the site.", "Places off the site weren't searched at a charge of +1, and so small an ion may lie lower at one. Only the nearest neighbours are listed, so longer bonds may be left out."]}, "run_times": {"this_property": ["Our DFT code, r²SCAN single point, 2 runs (5 atoms): 9 s (64 k-points) and 10 s (338 k-points) on 4 vCPUs.", "Our DFT code, r²SCAN single point with band energies, 4 runs (5 atoms): from 8 s (144 k-points, bands at 14 k-points) to 15 s (144 k-points, bands at 88 k-points) on 4 vCPUs, summing to 39 s.", "Our DFT code, HSE06 single point with band energies (5 atoms, 100 k-points, bands at 9 k-points): 97 s on 16 vCPUs (AMD EPYC).", "Our DFT code, r²SCAN DFPT permittivity and Born charges with their ground state (5 atoms, 50 k-points): 2.5 min on 4 vCPUs (AMD EPYC).", "Our DFT code, r²SCAN DFPT Γ-point phonons with their ground state (5 atoms, 50 k-points): 6.8 min on 4 vCPUs (Intel Xeon 6975P-C).", "pydefect, finite-size charge corrections, 11 runs: 2 to 4 s each on 4 vCPUs, summing to 30 s.", "Its runs, timed or not, include those on the perfect crystal, and the semilocal search for the defect's structures."]}}